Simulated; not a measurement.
{"formula": "YCrS3", "space_group": "Pnma", "property": "electric field gradients and quadrupole couplings", "method": {"name": "r²SCAN", "program": "dft", "known_error": "In our tests on 74 crystals, none a known magnet or with a U, 83 quadrupole couplings lay typically 10% from the measured ones, but small ones can be far off, and in four salts with nearly degenerate d orbitals Fe's Mössbauer splittings were mostly 1.6 to 3 times too large."}, "notes": ["The gradients are for atoms at rest. Vzz is the tensor's principal value of largest size. A coupling is the size of eQVzz/h, for the isotope's tabulated quadrupole moment Q (Stone, IAEA, INDC(NDS)-0833, 2021). A site's number counts its element's sites in the structure's order.", "The gradients are those of the magnetic state, whose order, uneven filling of the orbitals or slight distortion can give a site a gradient or an asymmetry that the structure's symmetry forbids. Where it makes a site's atoms differ, the largest is given. An NQR line leaves out the hyperfine field of that order, which would split it.", "The remaining notes are on the crystal's structure and ground state.", "r²SCAN can choose the wrong magnetic order, or give one to a crystal that really has none."], "caution": "Some of these results are doubtful; see the notes after them.", "values": {"sites": {"Y": {"Vzz_1e21_V_per_m2": -1.01, "asymmetry": 0.79}, "Cr": {"Vzz_1e21_V_per_m2": -2.04, "asymmetry": 0.69, "isotope": "53Cr", "quadrupole_coupling_size_MHz": 7.4, "highest_NQR_line_MHz": 3.98}, "S1": {"Vzz_1e21_V_per_m2": -3.02, "asymmetry": 0.62, "Vzz_axis": "along b", "isotope": "33S", "quadrupole_coupling_size_MHz": 5.07, "highest_NQR_line_MHz": 2.69}, "S2": {"Vzz_1e21_V_per_m2": -4.48, "asymmetry": 0.47, "Vzz_axis": "at 74° to its shortest bond (to Cr)", "isotope": "33S", "quadrupole_coupling_size_MHz": 7.52, "highest_NQR_line_MHz": 3.89}, "S3": {"Vzz_1e21_V_per_m2": 0.93, "asymmetry": 0.87, "Vzz_axis": "along b", "isotope": "33S", "quadrupole_coupling_size_MHz": 1.56, "highest_NQR_line_MHz": 0.874}}}, "structure": {"cell": {"a": 7.621, "b": 3.707, "c": 12.871}, "sites": [["Y", "4c", 0.0897, 0.25, 0.1717], ["Cr", "4c", 0.3443, 0.25, 0.9502], ["S", "4c", 0.1929, 0.25, 0.7891], ["S", "4c", 0.3416, 0.25, 0.5079], ["S", "4c", 0.4852, 0.25, 0.1132]], "relaxed_in": "r²SCAN", "starting_structure": "a guess, made by putting other elements into another crystal's structure, and relaxing or resizing it with learned potentials"}, "ground_state": {"method": "r²SCAN", "program": "dft", "energy_above_hull_meV_per_atom": 32, "magnetic_order": "antiferromagnetic"}, "notes_on_the_results": {"notes": ["By Löwdin's projections, S1's p orbital along the axis of Vzz holds 1.63 electrons, and the two across it 1.57 each on average; S2's p orbital along the axis of Vzz holds 1.64 electrons, and the two across it 1.55 each on average; S3's p orbital along the axis of Vzz holds 1.57 electrons, and the two across it 1.58 each on average. These counts move charge from anions to cations, so they compare only between sites with like neighbours, and to about 0.03 electron. In our tests an imbalance of under 0.2 electron followed the gradient poorly.", "Where the asymmetry is near 1, Vzz's sign and axis say little.", "The remaining notes are on the crystal's structure and ground state.", "Without a U, the gap in r²SCAN of a compound with moments on an open d shell can be several times too narrow."]}, "run_times": {"this_property": ["r²SCAN single point with electric field gradients (20 atoms, 112 k-points, spin-polarised): 30 s on 16 vCPUs (AMD EPYC).", "r²SCAN single point (20 atoms, 112 k-points, spin-polarised): 42 s on 16 vCPUs (AMD EPYC).", "Together these used 19 vCPU-minutes."]}}